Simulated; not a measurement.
{"formula": "SrAu2InAl", "space_group": "P4/nmm", "property": "plasma frequency and Fermi velocity", "method": {"name": "r²SCAN", "program": "The DFT code and BoltzTraP2 26.3.1", "known_error": "In our tests on 28 metals, its plasma frequencies missed the measured ones by 13% in the median and were mostly too high, most of all in the magnets Fe and FeSn, at 1.7 and 2.6 times the measured."}, "notes": ["BoltzTraP2 interpolated the bands from 1470 irreducible k-points. The sums over the Fermi surface are at 300 K, without spin–orbit coupling. The plasma frequency is Drude's, unscreened. All electrons are taken to have one mean free path λ, which isn't calculated. Correlations that make electrons heavier are left out."], "values": {"plasma_frequency_eV": 5.13, "rms_fermi_velocity_1e5_m_per_s": 7.35, "resistivity_times_mean_free_path_1e-16_ohm_m2": 14.6, "lowest_plasma_frequency_eV": 3.42, "highest_plasma_frequency_eV": 5.79, "resistivity_times_mean_free_path_along_best_axis_1e-16_ohm_m2": 11.4, "resistivity_times_mean_free_path_along_worst_axis_1e-16_ohm_m2": 32.6}, "structure": {"origin_choice": 2, "cell": {"a": 4.581, "c": 10.913}, "sites": [["Sr", "2c", 0.25, 0.25, 0.2398], ["Au", "2a", 0.75, 0.25, 0], ["Au", "2c", 0.25, 0.25, 0.6575], ["In", "2b", 0.75, 0.25, 0.5], ["Al", "2c", 0.25, 0.25, 0.8881]], "relaxed_in": "r²SCAN", "starting_structure": "a calculated one from the Open Quantum Materials Database"}, "ground_state": {"method": "r²SCAN", "program": "dft", "energy_above_hull_meV_per_atom": 0, "magnetic_order": "none"}, "notes_on_the_results": {"notes": ["The plasma frequency is 5.79 eV in the ab plane and 3.42 along c, with a root mean square of 5.13. On their own k-mesh, these sums have 0.43 states per eV and atom at the Fermi level.", "The resistivity times λ is 11.4 × 10⁻¹⁶ Ω m² in the ab plane and 32.6 along c, with a harmonic mean of 14.6."]}, "run_times": {"this_property": ["r²SCAN single point with band energies (10 atoms, 196 k-points, bands at 40 k-points): 18 s on 4 vCPUs (AMD EPYC).", "r²SCAN single point with band energies, 9 runs (10 atoms, 196 k-points): from 10 s (bands at 105 k-points) to 22 s (bands at 735 k-points) on 16 vCPUs (AMD EPYC), summing to 2.4 min.", "BoltzTraP2, band interpolation and Boltzmann transport, 5 runs (10 atoms): from 6 s (7 bands, 40 irreducible k-points) to 22 s (8 bands, 1,470 irreducible k-points) on 4 vCPUs (AMD EPYC), summing to 53 s.", "Together these used 43 vCPU-minutes."]}}